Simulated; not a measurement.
{"series": "Exchange of hydroxide, oxide or water for H₄SiO₄, to give M(V) with 2 × silicate, at a net charge of −1", "what_changes": "the element M", "about": "These values are gathered from the members' own records, and the series may have further members that aren't given here. A pair of members is compared in the methods that have both. The methods disagree on it if two put it in opposite orders, each by more than any stated margin, and it's otherwise too close to tell if one is within that margin. Signs are counted likewise. A percentage is null where the mean size is within the margin. Agreement between methods doesn't show that they're right.", "quantities": [{"quantity": "log₁₀ K of exchange, with 12 outer waters", "methods_and_checks": ["Single points in def2-TZVPD and SMD water, with any CCSD(T) in a local approximation (DLPNO) and near its basis limit, on B3LYP-D4's structures and vibrations of the lowest forms that a learned potential proposed, at 25 °C. Any CCSD(T) has ωB97M-V's outer waters. All methods share their arrangements, which scatter by about 6 kJ/mol a solute, so small differences between members may be chance. We found too few measured constants of this sort to check it. As a rough guide, this is the check of our binding constants. Against 553 binding constants that were measured, or follow from measured constants, ωB97M-V's values with 12 outer waters were 2.5 powers of ten off on average (50% of their mean size), with a mean error of +1.8."], "members": [{"member": "As", "note": "[AsO₂(H₃SiO₄)(OH)]⁻ + H₄SiO₄ ⇌ [AsO₂(H₃SiO₄)₂]⁻ + H₂O.", "ωB97M-V": -3.3, "PBE0-D3(BJ)": -4.1, "r²SCAN-D4": -4.8, "CCSD(T)": -3.4}, {"member": "Ta", "note": "[TaO(H₃SiO₄)(OH)₃(H₂O)]⁻ + H₄SiO₄ ⇌ [Ta(H₃SiO₄)₂(OH)₄]⁻ + H₂O.", "ωB97M-V": 4.6, "PBE0-D3(BJ)": 5.0, "r²SCAN-D4": 4.2}], "agreement": {"margin": 0.5, "all methods": {"on_each_member's_sign": {"agree": 2, "disagree": 0}, "on_each_pair's_order": {"agree": 1, "disagree": 0}}, "PBE0-D3(BJ) against ωB97M-V": {"on_each_member's_sign": {"agree": 2, "disagree": 0}, "on_each_pair's_order": {"agree": 1, "disagree": 0}, "mean_difference": -0.2, "mean_absolute_difference_as_percent_of_the_mean_size": 15.2, "mean_absolute_difference_in_changes_between_members_as_percent_of_their_mean_size": 15.2}, "r²SCAN-D4 against ωB97M-V": {"on_each_member's_sign": {"agree": 2, "disagree": 0}, "on_each_pair's_order": {"agree": 1, "disagree": 0}, "mean_difference": -0.95, "mean_absolute_difference_as_percent_of_the_mean_size": 24.1, "mean_absolute_difference_in_changes_between_members_as_percent_of_their_mean_size": 13.9}}}, {"quantity": "log₁₀ K of exchange, with no outer waters", "methods_and_checks": ["Single points in def2-TZVPD and SMD water, with any CCSD(T) in a local approximation (DLPNO) and near its basis limit, on B3LYP-D4's structures and vibrations of the lowest forms that a learned potential proposed, at 25 °C. Each species' form was chosen by ωB97M-V, allowing for outer waters, and so needn't be its lowest without them, or in another method. We found too few measured constants of this sort to check it. As a rough guide, this is the check of our binding constants. Against 553 binding constants that were measured, or follow from measured constants, ωB97M-V's values with no outer waters were 9.3 powers of ten off on average (185% of their mean size), with a mean error of +9.3."], "members": [{"member": "As", "note": "[AsO₂(H₃SiO₄)(OH)]⁻ + H₄SiO₄ ⇌ [AsO₂(H₃SiO₄)₂]⁻ + H₂O.", "ωB97M-V": -1.0, "PBE0-D3(BJ)": -0.5, "r²SCAN-D4": -0.7, "LC-ωPBE-D3(BJ)": -0.6, "CCSD(T)": -1.1}, {"member": "Ta", "note": "[TaO(H₃SiO₄)(OH)₃(H₂O)]⁻ + H₄SiO₄ ⇌ [Ta(H₃SiO₄)₂(OH)₄]⁻ + H₂O.", "ωB97M-V": 5.4, "PBE0-D3(BJ)": 5.5, "r²SCAN-D4": 5.5, "LC-ωPBE-D3(BJ)": 6.1}], "agreement": {"margin": 0.5, "all methods": {"on_each_member's_sign": {"agree": 1, "disagree": 0, "too_close_to_tell": 1}, "on_each_pair's_order": {"agree": 1, "disagree": 0}}, "PBE0-D3(BJ) against ωB97M-V": {"on_each_member's_sign": {"agree": 1, "disagree": 0, "too_close_to_tell": 1}, "on_each_pair's_order": {"agree": 1, "disagree": 0}, "mean_difference": 0.3, "mean_absolute_difference_as_percent_of_the_mean_size": 9.4, "mean_absolute_difference_in_changes_between_members_as_percent_of_their_mean_size": 6.3}, "r²SCAN-D4 against ωB97M-V": {"on_each_member's_sign": {"agree": 2, "disagree": 0}, "on_each_pair's_order": {"agree": 1, "disagree": 0}, "mean_difference": 0.2, "mean_absolute_difference_as_percent_of_the_mean_size": 6.2, "mean_absolute_difference_in_changes_between_members_as_percent_of_their_mean_size": 3.1}, "LC-ωPBE-D3(BJ) against ωB97M-V": {"on_each_member's_sign": {"agree": 2, "disagree": 0}, "on_each_pair's_order": {"agree": 1, "disagree": 0}, "mean_difference": 0.55, "mean_absolute_difference_as_percent_of_the_mean_size": 17.2, "mean_absolute_difference_in_changes_between_members_as_percent_of_their_mean_size": 4.7}}}, {"quantity": "the product's shortest bond from the centre to that ligand, in Å", "methods_and_checks": ["B3LYP-D4 in C-PCM water, with no outer waters. Each species' form was chosen by ωB97M-V, allowing for outer waters, and so needn't be its lowest without them, or in another method."], "members": [{"member": "As", "note": "In [AsO₂(H₃SiO₄)₂]⁻.", "B3LYP-D4": 1.771}, {"member": "Ta", "note": "In [Ta(H₃SiO₄)₂(OH)₄]⁻.", "B3LYP-D4": 2.0}]}]}